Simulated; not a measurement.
{"formula": "RbCuO", "space_group": "I4/mmm", "property": "pair of antisites", "of": {"defect": "Cu and Rb on each other's sites", "ends_as": "another defect, in which an exchanged atom lies far from the site that it was given", "charge": 0}, "method": {"name": "r²SCAN supercell, relaxed in a fixed cell", "program": "dft", "known_error": "It wasn't checked against measurement; in our tests larger cells changed it by up to 0.52 eV, and may change it by more where the two atoms aren't neighbours or leave their sites."}, "notes": ["Two nearby atoms of unlike elements, from among Cu and Rb, were exchanged in a supercell of 60 atoms that repeats every 11.0 Å, and all atoms were relaxed in the fixed cell.", "Only the neutral defect was calculated, though in a crystal with a gap a charged one may cost less.", "The remaining notes are on the crystal's structure and ground state.", "r²SCAN puts Cu's and Ag's filled d levels too high, so such a compound's gap is typically 0.8 to 1.5 eV too narrow, and can close."], "structure": {"cell": {"a": 9.477, "c": 5.822}, "sites": [["Rb", "8i", 0.3047, 0, 0], ["Cu", "8h", 0.3645, 0.3645, 0], ["O", "8j", 0.2286, 0.5, 0]], "relaxed_in": "r²SCAN", "starting_structure": "a calculated one from the Materials Project"}, "values": {"energy_to_exchange_two_nearby_atoms_eV": 2.37}, "ground_state": {"method": "r²SCAN", "program": "dft", "energy_above_hull_meV_per_atom": 0, "magnetic_order": "none"}, "notes_on_the_results": {"notes": ["The cheapest pair is Cu–Rb (3.50 Å), whose exchange takes 2.37 eV.", "The exchanged Rb ends 1.6 Å and the exchanged Cu ends 1.6 Å from the site that it was given, so the energy is that of what the swap turns into, and not of a plain pair of antisites. The distances that shorten by 0.4 Å or more, to under 3.6 Å, are 1 Cu–Rb from 3.91 to 2.93 Å, 2 Cu–Rb from 4.23 to 3.25 Å, 2 Cu–O from 2.89 to 1.84 Å, 2 Cu–Cu from 3.53 to 2.58 Å, 2 O–Rb from 4.60 to 3.35 Å and 1 Cu–Cu from 4.66 to 3.47 Å. In all, 1 Cu and 1 Rb move by 1.6 Å.", "The crystal's gap in r²SCAN is 1.49 eV, and the swap leaves 4.0 electrons in it, about 0.4 eV above the valence band. Further filled levels lie up to about 0.2 eV above the valence band.", "A learned potential (PET-OMat) gave DFT its first guesses. It also pushed the atoms around this pair to look for other minima, and the lowest that it reached in that way led DFT to the form that counts. Also relaxed: Cu–Rb (3.56 Å) from its first guess, 0.13 eV higher; Cu–Rb (3.56 Å) from a pushed guess, 0.16 eV higher; Cu–Rb (3.50 Å) from its first guess, 0.36 eV higher.", "The remaining notes are on the crystal's structure and ground state.", "The crystal's relaxation began in space group I-4m2 with 12 atoms in the primitive cell, and ended within 0.03 Å of the higher symmetry of space group I4/mmm."]}, "run_times": {"this_property": ["The learned potential PET-OMat, relaxations of a supercell with an antisite pair (60 atoms, 2 defect positions): 62 s on 16 vCPUs (Intel Xeon).", "r²SCAN relaxation in a fixed cell, 5 runs (60 atoms, 9 k-points): from 34 s (6 steps) to 48 s (5 steps) on 16 vCPUs (AMD EPYC), summing to 3.5 min.", "r²SCAN single point, 10 runs (60 atoms): from 38 s (9 k-points, spin-polarised) to 88 s (18 k-points) on 16 vCPUs, summing to 8.8 min.", "r²SCAN single point, 2 runs (12 atoms): 13 s (45 k-points) and 19 s (90 k-points) on 4 vCPUs (AMD EPYC).", "Together these used 3.6 vCPU-hours.", "Its runs, timed or not, include those on the perfect crystal."]}}